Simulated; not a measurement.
{"formula": "SrNiF5", "space_group": "P2_12_12_1", "property": "magnetic ground state among collinear orders", "method": {"name": "r²SCAN+U (U = 2.4 eV on Ni)", "program": "dft", "known_error": "On oxides and halides with a U in our tests, it told rightly whether a magnet has a net moment or is an antiferromagnet in 158 of 184, missed measured ordered moments by 0.3 μB on average, and gave an order to 10 of 11 that really have none. Its competing phases and elements may have used any of our builds. Put on one zero, their energies agreed within 0.13 meV per atom in nine of ten, but about one magnetic run in fifty ended in another state."}, "notes": ["The moments are spins alone, and a site's is that within a sphere whose radius is about 0.4 of its atom's shortest bond.", "A label such as F1 counts that element's sites, in the structure's order.", "In our tests on five chlorides and bromides, the gap in r²SCAN with a U was up to 1.5 eV too narrow. We have tested no fluoride, whose gap may be several eV too narrow."], "caution": "Some of these results are doubtful; see the notes after them.", "structure": {"cell": {"a": 4.819, "b": 5.472, "c": 13.24}, "sites": [["Sr", "4a", 0.2572, 0.1391, 0.339], ["Ni", "4a", 0.1686, 0.8749, 0.5859], ["F", "4a", 0.0111, 0.1222, 0.5188], ["F", "4a", 0.1106, 0.3782, 0.8222], ["F", "4a", 0.0533, 0.1231, 0.9917], ["F", "4a", 0.1483, 0.8978, 0.1774], ["F", "4a", 0.1891, 0.3774, 0.1564]], "relaxed_in": "r²SCAN+U (U = 2.4 eV on Ni)", "starting_structure": "a guess, made by putting other elements into another crystal's structure, and relaxing or resizing it with learned potentials"}, "values": {"magnetic_order": "ferromagnetic", "kind_of_order_is_decided_in_this_method": true, "net_moment_μB_per_formula_unit": 1.0, "magnetisation_T": 0.13, "site_moments_μB": {"Ni": 0.93, "F1": -0.04, "F4": 0.08, "F5": -0.03}, "list_of_orders": [{"order": "parallel spins", "energy_meV_per_magnetic_atom": 0}, {"order": "spins opposed in none of the Ni–Ni pairs at 3.58 Å, none at 4.82 Å, all at 5.28 Å and half at 5.39 Å", "energy_meV_per_magnetic_atom": 1.1}, {"order": "spins opposed in none of the Ni–Ni pairs at 3.58 Å, none at 4.82 Å, none at 5.28 Å and all at 5.39 Å", "energy_meV_per_magnetic_atom": 1.6}, {"order": "spins opposed in half of the Ni–Ni pairs at 3.58 Å, all at 4.82 Å, half at 5.28 Å and none at 5.39 Å", "energy_meV_per_magnetic_atom": 4.7}, {"order": "spins opposed in all of the Ni–Ni pairs at 3.58 Å, none at 4.82 Å, all at 5.28 Å and none at 5.39 Å", "energy_meV_per_magnetic_atom": 8.3}]}, "ground_state": {"method": "r²SCAN+U", "program": "dft", "energy_above_hull_meV_per_atom": 0}, "notes_on_the_results": {"notes": ["By their coarse meshes of k-points, the list's energies can be several meV off.", "This is the lowest state found from 15 collinear starts. The list's distances and energies, per Ni, are from rougher runs with fewer k-points, on the structure relaxed from parallel spins. With the full k-points, and relaxed only where that promised a gain, the best other state lies 1.1 meV per Ni higher. The list leaves out further states, from +5.0 up.", "The electrons with a U may settle in several states, and this is the lowest that a search found in this cell. A run that starts from free atoms' orbitals, with high parallel spins, ends instead in another insulating state with moments of 2.2 μB. That lies 62 meV per atom above the lowest state that a search of the orbitals finds, with both on a starting guess that a learned potential had relaxed and DFT hadn't."]}}